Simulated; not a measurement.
{"formula": "Ba4SnS5", "space_group": "I4", "property": "band gap under pressure", "method": {"name": "r²SCAN+rVV10, from cells of slightly less and more volume with the shape and atoms relaxed, at 0 K", "program": "dft", "known_error": "In our tests of r²SCAN on nine mostly stiff crystals without moments, the gap's dE/d ln V was on average 1.0 eV from the measured one and its dE/dP 7 meV per GPa, though a soft crystal's error per GPa can be many times that."}, "notes": ["The slopes leave out spin–orbit coupling, which can change them.", "The remaining notes are on the crystal's structure and ground state.", "The gap in r²SCAN+rVV10 is typically 20 to 30% too narrow, by our tests."], "structure": {"cell": {"a": 9.921, "c": 6.36}, "sites": [["Ba", "8c", 0.1002, 0.2979, 0], ["Sn", "2a", 0, 0, 0.4881], ["S", "2a", 0, 0, 0.0888], ["S", "8c", 0.0968, 0.2942, 0.499]], "relaxed_in": "r²SCAN+rVV10", "starting_structure": "a calculated one from the Alexandria database"}, "values": {"gap_slope_with_pressure_meV_per_GPa": -99.9, "gap_slope_with_log_volume_eV": 4.32, "least_direct_gap_slope_with_log_volume_eV": 2.97, "hydrostatic_bulk_modulus_GPa": 43.2}, "ground_state": {"method": "r²SCAN+rVV10", "program": "dft", "energy_above_hull_meV_per_atom": 41, "band_gap_eV": 2.05, "band_gap_with_spin_orbit_eV": 2.05, "magnetic_order": "none"}, "notes_on_the_results": {"notes": ["With 2% less and more volume (steps of 0.02 in ln V), and the shape and atoms relaxed, the pressure changes by +0.90 and −0.83 GPa, which is a bulk modulus of 43.2 GPa. Each 1% of volume changes a by 0.33% and c by 0.33%.", "The r²SCAN+rVV10 gap changes by −87 meV when squeezed and by +85 meV when stretched, so dE/d ln V is 4.32 eV and dE/dP is −99.9 meV per GPa.", "The least direct gap changes by −60 meV when squeezed and by +58 meV when stretched, so its dE/d ln V is 2.97 eV and its dE/dP is −68.7 meV per GPa."]}, "run_times": {"this_property": ["r²SCAN+rVV10 relaxation in a fixed cell, 5 runs (10 atoms, 160 k-points): from 7 s (1 step) to 19 s (5 steps) on 16 vCPUs (AMD EPYC), summing to 72 s.", "r²SCAN+rVV10 single point with band energies, 3 runs (10 atoms, 32 k-points, bands at 39 k-points): 16 to 18 s each on 4 vCPUs (AMD EPYC), summing to 51 s.", "Together these used 23 vCPU-minutes."]}}